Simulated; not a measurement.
{"formula": "BiPd2Te2", "space_group": "P6_3/mmc", "property": "Bader charges", "method": {"name": "r²SCAN+rVV10, with Bader's analysis of the density", "program": "our DFT code", "known_error": "In our tests on over 100 crystals, our DFT code's and VASP's mean charges of an element differed by 0.01 e in the median, and by about 0.3 e at most, in perchlorates, where our DFT code's match a calculation with all the electrons."}, "notes": ["A Bader charge is not an oxidation state: in a salt it's usually smaller, and in an alloy it also counts how the atoms share the space.", "Our own script averages the atoms' charges, and gives any maximum of the density on a bond between two like atoms of a non-metal or metalloid to those atoms.", "Electrons between the atoms, as in an electride, count as an atom's unless the density has a maximum there.", "The values leave out spin–orbit coupling."], "structure": {"cell": {"a": 4.19, "c": 15.664}, "sites": [["Bi", "2c", "1/3", "2/3", 0.25], ["Pd", "4e", 0, 0, 0.1571], ["Te", "4f", "1/3", "2/3", 0.5794]], "relaxed_in": "r²SCAN+rVV10", "starting_structure": "a calculated one from the Alexandria database"}, "values": {"mean_charges_e": {"Bi": 0.59, "Pd": -0.31, "Te": 0.02}, "mean_basin_volumes_Å3": {"Bi": 23.1, "Pd": 19.0, "Te": 29.0}}, "ground_state": {"method": "r²SCAN+rVV10", "program": "our DFT code", "energy_above_hull_meV_per_atom": 30, "magnetic_order": "none"}, "run_times": {"this_property": ["Our DFT code, r²SCAN+rVV10 single point with Bader charges (10 atoms, 576 k-points): 30 s on 4 vCPUs (AMD EPYC)."]}}